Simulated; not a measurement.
{"material": "amorphous SiO₂/largely crystalline HfO₂ with an oxide layer of 50% Ag and 50% Lu, at 10.9×10¹⁴ cations/cm²", "family": "thinner and thicker dipole layers between amorphous silica and largely crystalline hafnia", "design": {"dopant": "Lu", "codopant": "Ag", "share": 50, "cations": 12}, "added_cations_1e14_per_cm2": {"Ag": 5.44, "Lu": 5.44}, "method": "Learned potentials made this structure. NEP89 quenched the two films, and PET-MAD relaxed them, and then, with every mass set to 25 u, melted the middle of the stack at 5000 K, held it at 3200 K for 4.5 ps, cooled it to 1400 K in 9 ps and then to 100 K, and relaxed it. r²SCAN at 500 eV (PAW, Γ point, dipole correction) then relaxed it for up to 12 steps, towards 0.12 eV/Å. Atoms tagged 0 stayed where the potentials put them, and those tagged 2 moved as one body. The undoped stacks' and crystalline oxides' values were calculated beforehand in the DFT code, with the same PAW files. A threshold shift is the vacuum step of a blank, which is the same stack with a layer of HfO₂, less this stack's. The blank's layer has as many cations as this one. What HSE06 adds to the blank is taken from a blank with eight. No cell was tested for whether bonds still join the silica to the hafnia.", "check_against_measurements": "At this dose the method failed its check. With La, Al and Y, mean shifts from the blank were 0.37 V off, where predicting no shift gives 0.29, though the three came out in the measured order. From the stack with no layer, which wasn't the check's zero, they were 0.20 V off. The measured values were interpolated or scaled from other doses, and the other elements and quantities are unchecked at this one. No measured shift was compared for Ag. No measured shift was compared for Lu.", "limits": "There is no silicon channel, gate metal or fixed charge, and the layer was put at the interface by hand. The potentials have no explicit long-range electrostatics. PET-MAD's energies favour large dipoles more than r²SCAN's do, so it probably exaggerates differences between layers. The slab's free faces can set its gap. The melt's height is fixed by an assumed volume for each oxide, which the added thickness mostly repeats.", "note": "This is one small glass. Its step scatters from glass to glass by 0.6 to 1.2 V, depending on the layer, so only the mean of many is a prediction. A state's shares are as the DFT code divides it among the atoms, and another division would give other shares.", "zero_of_the_shifts": "The blank only adds HfO₂ to HfO₂, which should shift nothing, yet its vacuum step lies 0.41 ± 0.05 V from that of the stack with no layer, for an unknown cause. So the zero of these shifts is unsure by about that much, and those from the blank were mostly more negative than the measured ones.", "threshold_shift_of_all_cells_V": {"mean": -1.001, "standard_error": 0.092, "cells": 122, "mean_from_the_stack_with_no_layer": -0.573}, "r2SCAN": {"vacuum_step_hafnia_less_silica_eV": -1.54, "slab_gap_eV": 2.199, "highest_filled_state_shares": {"Si": 0.05, "O": 0.95, "Hf": 0.0, "Ag": 0.0, "Lu": 0.0}, "lowest_empty_state_shares": {"Si": 0.06, "O": 0.45, "Hf": 0.02, "Ag": 0.43, "Lu": 0.04}, "threshold_shift_V": 0.225, "largest_force_left_eV_per_angstrom": 0.96, "dopants": {"Ag": {"effective_coordination_number": 2.88, "oxygen_bond_angstrom": 2.259, "share_of_its_oxygens_on_Si": 0.77, "share_of_its_oxygens_on_Hf": 0.38}, "Lu": {"effective_coordination_number": 5.28, "oxygen_bond_angstrom": 2.201, "share_of_its_oxygens_on_Si": 0.23, "share_of_its_oxygens_on_Hf": 0.85}}, "Si_O_Si_bridges": 41, "oxygens_on_one_Si": 13, "O_O_bonds": 0}, "structure_from_the_learned_potentials": {"cell_angstrom": [10.5, 10.5, 30.0], "elements": "Si Si Si Si O Si O O O O O O O O Si O Si O O O O Si Si O Si O Si Si O Si O Si O O Si O O Si Si O Si O O O Si O Si O O O O O O O O Si O O O Si O O O O O O Si O O O Si O O O O Hf Hf Hf O O Hf O Hf O Hf O O Hf O O Hf Hf O O Hf Hf O O Hf Hf O O O O Hf O O Hf O Hf O O Hf O O O O O O O Hf O O O O Hf Hf O O O O O Hf Hf O O O O O O O O Hf Hf Ag O O O Lu O O Ag Lu Ag Ag Lu O Lu Ag O O O Lu O Ag Lu O O", "tags": "101101010100101010011001100100000010100100011100110111110010110101011110122222222111122111122121111111221112212121212212111211212211122212122222111111111111111111111111", "positions_angstrom": [[3.135, 6.458, 17.284], [0.029, 0.477, 6.308], [4.319, 0.964, 11.276], [1.856, 1.992, 10.132], [0.359, 4.674, 5.669], [9.562, 2.522, 11.056], [9.82, 3.483, 7.691], [9.09, 1.246, 11.924], [0.684, 6.24, 7.878], [7.097, 5.47, 17.131], [0.181, 1.954, 5.656], [3.672, 9.9, 7.96], [0.134, 7.483, 10.165], [10.15, 7.222, 5.68], [5.372, 2.52, 9.009], [7.643, 7.976, 5.758], [10.374, 6.166, 9.247], [6.54, 6.491, 7.556], [8.519, 3.264, 5.388], [6.352, 1.487, 8.49], [6.443, 6.718, 12.595], [5.299, 6.483, 8.568], [2.772, 0.63, 7.359], [3.702, 7.982, 17.319], [9.405, 10.142, 11.741], [7.267, 3.893, 7.61], [9.726, 9.904, 8.829], [0.989, 4.502, 11.615], [4.418, 3.445, 8.059], [9.18, 8.419, 6.184], [9.658, 9.838, 5.508], [4.358, 3.107, 6.489], [4.987, 6.878, 5.477], [2.139, 1.494, 8.587], [5.738, 5.035, 16.309], [1.559, 10.446, 6.516], [8.238, 6.115, 14.654], [0.732, 6.16, 6.248], [6.57, 6.749, 5.967], [5.089, 7.982, 9.192], [3.713, 6.039, 6.14], [9.44, 8.628, 7.803], [3.912, 6.239, 7.744], [4.779, 2.378, 10.51], [4.01, 9.151, 9.383], [1.433, 5.583, 12.706], [8.556, 4.02, 8.565], [9.779, 0.637, 7.753], [2.718, 8.537, 10.258], [5.596, 6.03, 15.021], [2.232, 6.563, 5.747], [0.256, 1.895, 10.162], [5.57, 5.402, 9.715], [0.473, 9.523, 11.735], [8.497, 3.225, 10.011], [1.117, 8.778, 10.412], [7.074, 5.351, 5.317], [8.817, 5.601, 8.888], [10.196, 3.598, 12.106], [9.993, 3.36, 6.08], [0.476, 5.023, 10.172], [4.799, 10.177, 10.377], [3.708, 4.437, 5.792], [0.795, 9.768, 9.199], [3.584, 1.677, 6.4], [4.855, 0.759, 12.746], [7.146, 3.866, 5.986], [2.148, 3.438, 10.973], [8.669, 9.438, 12.958], [8.857, 9.877, 10.188], [6.82, 6.714, 14.152], [5.812, 2.971, 5.755], [7.577, 2.775, 20.635], [0.693, 6.654, 24.63], [7.697, 6.653, 24.623], [4.196, 0.035, 23.152], [5.946, 2.699, 24.253], [7.696, 0.036, 23.154], [5.946, 4.17, 22.86], [9.448, 6.698, 22.667], [9.445, 2.699, 24.259], [5.859, 5.303, 19.444], [0.531, 9.604, 19.107], [4.223, 2.778, 20.927], [8.593, 9.391, 15.043], [5.947, 6.697, 22.667], [9.447, 4.17, 22.869], [9.657, 1.692, 17.149], [2.167, 8.858, 14.815], [4.09, 7.938, 20.486], [5.916, 1.629, 20.518], [7.696, 5.284, 23.15], [7.692, 3.847, 24.68], [3.943, 5.464, 21.074], [0.696, 5.286, 23.156], [9.238, 1.597, 20.592], [4.279, 0.258, 20.953], [1.291, 8.401, 17.767], [2.314, 9.676, 16.641], [2.601, 1.458, 20.514], [9.419, 5.661, 18.701], [2.462, 10.427, 19.147], [2.443, 1.45, 22.67], [2.445, 9.423, 22.869], [7.687, 9.38, 19.205], [0.807, 0.405, 17.157], [9.376, 8.202, 18.904], [0.694, 0.037, 23.156], [5.948, 1.447, 22.67], [4.123, 4.217, 19.474], [2.442, 6.701, 22.672], [9.302, 0.337, 18.923], [4.196, 5.285, 23.151], [2.029, 6.132, 16.16], [4.198, 6.652, 24.626], [7.752, 8.061, 20.803], [9.445, 9.421, 22.864], [4.197, 3.844, 24.678], [7.846, 2.441, 17.577], [5.947, 9.419, 22.863], [6.003, 6.912, 20.549], [7.674, 0.225, 20.986], [7.862, 5.55, 20.984], [0.695, 1.404, 24.631], [0.697, 5.557, 20.918], [9.447, 6.813, 20.504], [2.446, 2.698, 24.256], [0.807, 8.194, 20.599], [7.694, 9.095, 24.68], [0.693, 9.096, 24.681], [6.858, 8.327, 14.6], [5.645, 3.48, 15.967], [2.372, 6.903, 20.638], [2.445, 7.949, 24.257], [4.196, 9.094, 24.68], [0.696, 3.847, 24.683], [0.074, 3.412, 16.705], [7.696, 1.404, 24.629], [4.143, 0.134, 16.925], [4.195, 1.402, 24.625], [2.446, 4.171, 22.867], [9.445, 1.45, 22.673], [5.946, 7.947, 24.253], [9.445, 7.948, 24.253], [7.51, 6.05, 10.865], [4.36, 5.339, 17.233], [2.34, 3.066, 19.246], [2.683, 0.97, 11.089], [4.429, 9.452, 18.982], [9.916, 2.912, 19.288], [8.907, 0.764, 15.546], [6.109, 8.9, 12.054], [5.906, 1.742, 17.053], [9.348, 4.489, 15.383], [3.576, 9.967, 13.748], [1.164, 7.023, 14.512], [6.153, 0.316, 18.896], [7.686, 4.205, 18.978], [4.022, 4.966, 11.172], [9.965, 7.993, 15.414], [6.142, 8.117, 18.901], [7.876, 9.014, 16.984], [8.7, 7.0, 17.032], [5.457, 2.824, 18.787], [5.403, 9.216, 15.876], [0.714, 4.369, 18.552], [2.546, 5.883, 18.772], [0.661, 0.631, 20.912]]}, "structure_after_r2SCAN": {"cell_angstrom": [10.5, 10.5, 30.0], "elements": "Si Si Si Si O Si O O O O O O O O Si O Si O O O O Si Si O Si O Si Si O Si O Si O O Si O O Si Si O Si O O O Si O Si O O O O O O O O Si O O O Si O O O O O O Si O O O Si O O O O Hf Hf Hf O O Hf O Hf O Hf O O Hf O O Hf Hf O O Hf Hf O O Hf Hf O O O O Hf O O Hf O Hf O O Hf O O O O O O O Hf O O O O Hf Hf O O O O O Hf Hf O O O O O O O O Hf Hf Ag O O O Lu O O Ag Lu Ag Ag Lu O Lu Ag O O O Lu O Ag Lu O O", "tags": "101101010100101010011001100100000010100100011100110111110010110101011110122222222111122111122121111111221112212121212212111211212211122212122222111111111111111111111111", "positions_angstrom": [[3.094, 5.834, 16.892], [0.029, 0.477, 6.308], [4.29, 1.004, 11.267], [1.829, 1.873, 10.118], [0.359, 4.674, 5.669], [9.586, 2.481, 11.08], [9.82, 3.483, 7.691], [9.045, 1.225, 11.966], [0.684, 6.24, 7.878], [7.046, 4.86, 16.688], [0.181, 1.954, 5.656], [3.672, 9.9, 7.96], [0.157, 7.453, 10.188], [10.15, 7.222, 5.68], [5.421, 3.014, 9.32], [7.643, 7.976, 5.758], [10.38, 6.155, 9.245], [6.54, 6.491, 7.556], [8.519, 3.264, 5.388], [6.588, 2.032, 9.094], [6.113, 6.324, 12.247], [5.299, 6.483, 8.568], [2.772, 0.63, 7.359], [3.606, 7.374, 16.971], [9.307, 10.122, 11.684], [7.267, 3.893, 7.61], [9.726, 9.904, 8.829], [1.116, 4.37, 11.456], [4.418, 3.445, 8.059], [9.18, 8.419, 6.184], [9.658, 9.838, 5.508], [4.358, 3.107, 6.489], [4.987, 6.878, 5.477], [2.139, 1.494, 8.587], [5.675, 4.428, 15.893], [1.559, 10.446, 6.516], [8.071, 5.464, 14.073], [0.732, 6.16, 6.248], [6.57, 6.749, 5.967], [5.068, 7.945, 9.273], [3.713, 6.039, 6.14], [9.44, 8.628, 7.803], [3.912, 6.239, 7.744], [4.595, 2.514, 10.676], [4.007, 9.174, 9.401], [1.773, 5.454, 12.447], [8.556, 4.02, 8.565], [9.779, 0.637, 7.753], [2.716, 8.556, 10.294], [5.456, 5.474, 14.647], [2.232, 6.563, 5.747], [0.224, 1.743, 10.196], [5.463, 5.225, 9.624], [0.38, 9.514, 11.731], [8.615, 3.318, 10.067], [1.101, 8.78, 10.436], [7.074, 5.351, 5.317], [8.817, 5.601, 8.888], [10.351, 3.521, 12.11], [9.993, 3.36, 6.08], [0.46, 4.979, 10.124], [4.812, 10.25, 10.312], [3.708, 4.437, 5.792], [0.787, 9.74, 9.202], [3.584, 1.677, 6.4], [4.802, 0.664, 12.733], [7.146, 3.866, 5.986], [2.164, 3.33, 10.779], [8.44, 9.26, 12.705], [8.8, 9.904, 10.129], [6.66, 6.158, 13.759], [5.812, 2.971, 5.755], [7.515, 2.088, 20.178], [0.631, 5.959, 24.185], [7.634, 5.958, 24.178], [4.134, -0.66, 22.707], [5.883, 2.004, 23.808], [7.633, -0.658, 22.709], [5.883, 3.475, 22.415], [9.385, 6.003, 22.222], [9.382, 2.004, 23.814], [5.785, 4.611, 19.024], [0.44, 8.922, 18.67], [4.156, 2.095, 20.5], [8.485, 8.838, 14.742], [5.884, 6.002, 22.222], [9.384, 3.475, 22.424], [9.6, 1.147, 16.779], [2.166, 8.445, 14.442], [4.037, 7.263, 20.068], [5.858, 0.963, 20.07], [7.634, 4.59, 22.705], [7.629, 3.152, 24.235], [3.875, 4.774, 20.638], [0.634, 4.592, 22.71], [9.174, 0.919, 20.152], [4.214, -0.424, 20.493], [1.112, 7.851, 17.188], [2.266, 9.211, 16.296], [2.535, 0.771, 20.058], [9.355, 5.006, 18.278], [2.398, 9.728, 18.665], [2.38, 0.755, 22.225], [2.382, 8.728, 22.424], [7.624, 8.704, 18.798], [0.777, -0.062, 16.734], [9.322, 7.526, 18.51], [0.631, -0.658, 22.71], [5.885, 0.752, 22.225], [4.05, 3.522, 19.046], [2.379, 6.006, 22.227], [9.236, -0.33, 18.482], [4.133, 4.59, 22.706], [1.999, 5.525, 15.766], [4.135, 5.957, 24.18], [7.686, 7.372, 20.394], [9.382, 8.726, 22.419], [4.134, 3.15, 24.233], [7.784, 1.858, 17.215], [5.884, 8.724, 22.418], [5.938, 6.227, 20.115], [7.625, -0.458, 20.559], [7.807, 4.862, 20.546], [0.632, 0.709, 24.185], [0.636, 4.875, 20.48], [9.387, 6.13, 20.083], [2.383, 2.004, 23.81], [0.782, 7.52, 20.131], [7.632, 8.4, 24.235], [0.63, 8.402, 24.236], [6.799, 7.745, 14.248], [5.61, 2.881, 15.536], [2.336, 6.23, 20.215], [2.382, 7.254, 23.812], [4.134, 8.399, 24.234], [0.633, 3.152, 24.238], [-0.042, 2.885, 16.27], [7.633, 0.709, 24.184], [4.149, -0.455, 16.55], [4.132, 0.708, 24.179], [2.383, 3.476, 22.421], [9.382, 0.755, 22.228], [5.883, 7.252, 23.808], [9.382, 7.253, 23.808], [7.519, 5.99, 10.688], [4.314, 4.719, 16.835], [2.269, 2.386, 18.814], [2.646, 0.856, 11.086], [4.402, 8.792, 18.567], [9.902, 2.228, 18.857], [8.73, 0.209, 15.249], [6.097, 8.811, 11.958], [5.914, 1.11, 16.578], [9.271, 3.931, 14.878], [3.532, 9.687, 13.452], [1.18, 6.621, 14.229], [6.13, -0.347, 18.463], [7.625, 3.572, 18.558], [4.003, 5.688, 11.543], [9.83, 7.392, 14.966], [6.087, 7.434, 18.485], [7.83, 8.352, 16.633], [8.659, 6.35, 16.614], [5.356, 2.13, 18.339], [5.315, 8.633, 15.446], [0.654, 3.74, 18.13], [2.473, 5.234, 18.35], [0.604, -0.056, 20.465]]}, "run_times": ["melt and quench of 2 cells with the learned potential PET-MAD, 64 runs (168 atoms): 2,308 to 5,326 s each on 4 vCPUs (AMD EPYC, Intel Xeon).", "r²SCAN relaxation, 125 runs (168 atoms): 147 to 1,434 s each on 16 vCPUs (AMD EPYC, Intel Xeon).", "HSE06 single point, 4 runs (168 atoms): 546 to 1,213 s each on 16 vCPUs (AMD EPYC, Intel Xeon)."]}